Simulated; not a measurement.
{"formula": "Tl3Sc3TiSe8", "space_group": "R-3m", "property": "electric field gradients and quadrupole couplings", "method": {"name": "r²SCAN+rVV10", "program": "dft", "known_error": "In our tests on 74 crystals, 83 quadrupole couplings of various elements lay typically 10% from the measured ones, and within 25% four times in five, though small ones can be far off."}, "notes": ["The gradients are for atoms at rest. Vzz is the tensor's principal value of largest size. A coupling is the size of eQVzz/h, for the isotope's tabulated quadrupole moment Q (Stone, IAEA, INDC(NDS)-0833, 2021). A site's number counts its element's sites in the structure's order.", "Spin–orbit coupling is left out, which can move the gradients at and beside Tl. In our tests it moved some heavy elements' by next to nothing, and Bi's in Bi₂Se₃ by over half.", "We haven't compared a gradient at Tl with measurement, so the known error doesn't cover it.", "The remaining notes are on the crystal's structure and ground state.", "The ground state's two gaps alone don't show whether spin–orbit coupling has inverted the bands."], "caution": "The crystal's structure or ground state is in some doubt; see the notes after the results.", "values": {"sites": {"Tl": {"Vzz_1e21_V_per_m2": -9.69, "asymmetry": 0.07}, "Sc": {"Vzz_1e21_V_per_m2": -0.58, "asymmetry": 0.08, "Vzz_axis": "at 20° to its shortest bond (to Se)", "isotope": "45Sc", "quadrupole_coupling_size_MHz": 3.09, "highest_NQR_line_MHz": 0.661}, "Ti": {"Vzz_1e21_V_per_m2": -0.8, "asymmetry": 0.0, "isotope": "49Ti", "quadrupole_coupling_size_MHz": 4.77, "highest_NQR_line_MHz": 1.02}, "Se1": {"Vzz_1e21_V_per_m2": 3.78, "asymmetry": 0.0}, "Se2": {"Vzz_1e21_V_per_m2": -3.07, "asymmetry": 0.27}}}, "structure": {"cell": {"a": 7.687, "c": 23.179}, "sites": [["Tl", "9d", 0.5, 0, 0.5], ["Sc", "9e", 0.5, 0, 0], ["Ti", "3a", 0, 0, 0], ["Se", "6c", 0, 0, 0.2679], ["Se", "18h", 0.1607, 0.8393, 0.0641]], "relaxed_in": "r²SCAN+rVV10", "starting_structure": "a calculated one from the Alexandria database"}, "ground_state": {"method": "r²SCAN+rVV10", "program": "dft", "energy_above_hull_meV_per_atom": 21, "magnetic_order": "none"}, "notes_on_the_results": {"notes": ["Among the atoms of Sc, Vzz lies along 3 different directions.", "The remaining notes are on the crystal's structure and ground state.", "In r²SCAN+rVV10, a gap as narrow as this crystal's is often half the real one, or less."]}, "run_times": {"this_property": ["r²SCAN+rVV10 single point with electric field gradients (15 atoms, 100 k-points): 35 s on 4 vCPUs (Intel Xeon)."]}}